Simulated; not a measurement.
{"formula": "Pt9In2Al", "space_group": "P4/mmm", "property": "orbital make-up of the electronic states", "method": {"name": "r²SCAN, with Löwdin's projections of the states", "program": "our DFT code", "known_error": "In our tests on 61 crystals, our DFT code and VASP agreed within 0.05 eV on a centre and 1 point on a share nine times in ten, but another choice of orbitals often changes a share by 10 to 60% of itself, and typically moves a centre by 0.1 eV, or by 0.3 for an early metal's d and 0.7 for a metal's p."}, "notes": ["Our DFT code projects the states on free atoms' orbitals, made orthogonal by Löwdin's method, and our own script averages over energy, so counts and shares are approximate.", "A shell's centre is the mean energy of the middle 80% of its filled states, over all its element's atoms, and its marks are the means around their 10% and 90% points. Its count includes its share of the bonds, so a formally empty shell has one too.", "Energies are from the Fermi level, and states are counted down to −12 eV, or −17 for In 5s, In 5p and Al 3p. A shell may have gaps between its marks, so its centre is a mean and needn't be a level. Weight in a distant band can pull a mark far out, and the centre too.", "Densities of states are of both spins, and are converged to about 5%, except beside narrow peaks and in dips. Those at the Fermi level are averaged over about 0.1 eV, so beside a steep edge they take in its tail.", "The rest of the states lies in shells that aren't named, such as most elements' outer s, or in no orbital, as between the atoms. Most metals' empty p shells aren't projected on, so their neighbours' counts and shares take in part of that weight.", "These states are calculated without spin–orbit coupling, which would split In 5p and Pt 5d."], "structure": {"cell": {"a": 3.972, "c": 11.937}, "sites": [["Pt", "1a", 0, 0, 0], ["Pt", "2e", 0, 0.5, 0.5], ["Pt", "2g", 0, 0, 0.3284], ["Pt", "4i", 0, 0.5, 0.1565], ["In", "2h", 0.5, 0.5, 0.3304], ["Al", "1c", 0.5, 0.5, 0]], "relaxed_in": "r²SCAN", "starting_structure": "a calculated one from the Alexandria database"}, "values": {"filled_shells": {"Pt 5d": {"electrons_per_atom": 9.0, "centre_eV": -3.28, "lower_mark_eV": -5.8, "upper_mark_eV": -1.0}, "In 5s": {"electrons_per_atom": 1.2, "centre_eV": -6.3, "lower_mark_eV": -9.2, "upper_mark_eV": -0.5}, "In 5p": {"electrons_per_atom": 2.1, "centre_eV": -4.73, "lower_mark_eV": -7.7, "upper_mark_eV": -1.6}, "Al 3p": {"electrons_per_atom": 2.1, "centre_eV": -5.03, "lower_mark_eV": -7.9, "upper_mark_eV": -1.7}}, "states_at_the_fermi_level_per_eV_per_atom": 0.71, "mean_states_per_eV_per_atom_in_ranges_from_the_fermi_level": {"−1.5 to 0 eV": 0.89, "−0.3 to 0 eV": 0.76, "0 to 0.3 eV": 0.59, "0 to 1.5 eV": 0.25}, "shares_at_the_fermi_level_percent": {"Pt 5d": 84, "In 5s": 4, "In 5p": 3, "Al 3p": 1, "the rest": 8}, "states_at_the_fermi_level_per_eV_per_atom_of_its_element": {"Pt 5d": 0.79, "In 5s": 0.16, "In 5p": 0.11, "Al 3p": 0.11}}, "ground_state": {"method": "r²SCAN", "program": "our DFT code", "energy_above_hull_meV_per_atom": 7, "magnetic_order": "none"}, "notes_on_the_results": {"notes": ["Within 1.5 eV of the Fermi level the density of states, per eV and atom and averaged over about 0.1 eV, is highest (1.46) at the lower end of that range. Within 1.5 eV of the Fermi level it is lowest (0.060) at +0.75 eV."]}, "run_times": {"this_property": ["Our DFT code, r²SCAN single point with density of states (12 atoms, 243 k-points, 1,734-point k-mesh for the density of states): 21 s on 16 vCPUs (AMD EPYC)."]}}